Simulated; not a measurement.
{"formula": "BaIrIn", "space_group": "P2_1/c", "property": "orbital make-up of the electronic states", "method": {"name": "r²SCAN, with Löwdin's projections of the states", "program": "our DFT code", "known_error": "In our tests on 61 crystals, our DFT code and VASP agreed within 0.05 eV on a centre and 1 point on a share nine times in ten, but another choice of orbitals often changes a share by 10 to 60% of itself, and typically moves a centre by 0.1 eV, or by 0.3 for an early metal's d and 0.7 for a metal's p."}, "notes": ["Our DFT code projects the states on free atoms' orbitals, made orthogonal by Löwdin's method, and our own script averages over energy, so counts and shares are approximate.", "A shell's centre is the mean energy of the middle 80% of its filled states, over all its element's atoms, and its marks are the means around their 10% and 90% points. Its count includes its share of the bonds, so a formally empty shell has one too.", "Energies are from the Fermi level, and states are counted down to −12 eV, or −17 for Ba 5p, In 5s and In 5p. A shell may have gaps between its marks, so its centre is a mean and needn't be a level. Weight in a distant band can pull a mark far out, and the centre too.", "Densities of states are of both spins, and are converged to about 5%, except beside narrow peaks and in dips. Those at the Fermi level are averaged over about 0.1 eV, so beside a steep edge they take in its tail.", "The rest of the states lies in shells that aren't named, such as most elements' outer s, or in no orbital, as between the atoms. Most metals' empty p shells aren't projected on, so their neighbours' counts and shares take in part of that weight.", "The empty d shell of Ba is projected on for the shares, and not for the counts.", "The d shell of Ba is wide enough to take in part of the neighbours' states, so its weight at the Fermi level can be too high.", "These states are calculated without spin–orbit coupling, which would split Ba 5p, In 5p and Ir 5d."], "structure": {"cell": {"a": 7.161, "b": 6.791, "c": 9.26, "beta": 127.18}, "sites": [["Ba", "4e", 0.1886, 0.1333, 0.4053], ["Ir", "4e", 0.3718, 0.6059, 0.3544], ["In", "4e", 0.3168, 0.6499, 0.6164]], "relaxed_in": "r²SCAN", "starting_structure": "a calculated one from the Alexandria database"}, "values": {"filled_shells": {"Ba 5p": {"electrons_per_atom": 5.9, "centre_eV": -13.69, "lower_mark_eV": -13.9, "upper_mark_eV": -13.4}, "Ir 5d": {"electrons_per_atom": 8.3, "centre_eV": -2.12, "lower_mark_eV": -3.8, "upper_mark_eV": -0.9}, "In 5s": {"electrons_per_atom": 1.5, "centre_eV": -5.61, "lower_mark_eV": -7.0, "upper_mark_eV": -2.1}, "In 5p": {"electrons_per_atom": 2.3, "centre_eV": -2.28, "lower_mark_eV": -6.0, "upper_mark_eV": -0.4}}, "states_at_the_fermi_level_per_eV_per_atom": 0.44, "mean_states_per_eV_per_atom_in_ranges_from_the_fermi_level": {"−1.5 to 0 eV": 0.78, "−0.3 to 0 eV": 0.45, "0 to 0.3 eV": 0.57, "0 to 1.5 eV": 0.58}, "shares_at_the_fermi_level_percent": {"In 5p": 35, "Ir 5d": 30, "Ba 5d": 22, "In 5s": 3, "the rest": 10}, "states_at_the_fermi_level_per_eV_per_atom_of_its_element": {"Ba 5d": 0.29, "Ir 5d": 0.4, "In 5s": 0.034, "In 5p": 0.46}}, "ground_state": {"method": "r²SCAN", "program": "our DFT code", "energy_above_hull_meV_per_atom": 96, "magnetic_order": "none"}, "notes_on_the_results": {"notes": ["Within 1.5 eV of the Fermi level the density of states, per eV and atom and averaged over about 0.1 eV, is highest (2.10) at the lower end of that range. Within 1.5 eV of the Fermi level it is lowest (0.33) at −0.65 eV.", "The remaining notes are on the crystal's structure and ground state.", "Another structure of this formula, one from Alexandria in space group C2/m, lies 14 meV per atom below the crystal."]}, "run_times": {"this_property": ["Our DFT code, r²SCAN single point with density of states, 2 runs (12 atoms, 150 k-points, 900-point k-mesh for the density of states): 99 s to 1.7 min each on 16 vCPUs (Intel Xeon).", "Of these, the runs added for the analysis of the shells (methods run: r²SCAN) used 27 vCPU-minutes.", "Of these, the runs added for the analysis of the Fermi level (methods run: r²SCAN) used 26 vCPU-minutes.", "A calculation may also rest on runs that weren't added for it."]}}